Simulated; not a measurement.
{"formula": "Tb2Ni3B6", "space_group": "Cmmm", "property": "magnetic ground state among collinear orders", "method": {"name": "r²SCAN", "program": "our DFT code", "known_error": "On metals of V to Ni other than oxides and halides in our tests, it told rightly whether a magnet has a net moment or is an antiferromagnet in 82 of 96, made strong magnets' net moments 14% too large on average, and gave moments to 13 of 22 that have no magnetic order. Its competing phases and elements may have used one too. Put on one zero, their energies agreed within 0.13 meV per atom in nine of ten, but about one magnetic run in fifty ended in another state."}, "notes": ["The moments are spins alone, and a site's is that within a sphere whose radius is about 0.4 of its atom's shortest bond.", "A label such as Ni1 counts that element's sites, in the structure's order.", "The polarisation is averaged over about 0.1 eV.", "Moments that are too large can reverse the polarisation's sign, as they do in iron.", "Tb is calculated as trivalent, with its 4f electrons held in the core, so their moment and levels are left out. Its PAW file is pslibrary's, regenerated with an added f projector that was set by agreement with VASP.", "In our tests r²SCAN made most magnetic metals' net moments too large, a few by over half. A weak moment can be several times too large, and even a large one may not be real."], "caution": "Some of these results are doubtful; see the notes after them.", "values": {"magnetic_order_without_4f_moments": "ferromagnetic", "kind_of_order_is_decided_in_this_method": false, "net_moment_without_4f_moments_μB_per_formula_unit": 0.57, "magnetisation_without_4f_moments_T": 0.057, "site_moments_without_4f_moments_μB": {"Ni1": 0.31, "Ni2": 0.13}, "spin_polarisation_at_fermi_level_percent_without_4f_moments": 18, "list_of_orders": [{"order": "parallel spins", "energy_meV_per_magnetic_atom": 0}, {"order": "spins opposed in all of the Ni1–Ni1 pairs at 5.80 Å", "energy_meV_per_magnetic_atom": 3.2}, {"order": "spins opposed in half of the Ni1–Ni1 pairs at 5.80 Å", "energy_meV_per_magnetic_atom": 3.3}, {"order": "no moments", "energy_meV_per_magnetic_atom": 12.9}]}, "structure": {"cell": {"a": 7.723, "b": 8.643, "c": 3.469}, "sites": [["Tb", "4i", 0, 0.2253, 0], ["Ni", "2c", 0.5, 0, 0.5], ["Ni", "4g", 0.2734, 0, 0], ["B", "4h", 0.1134, 0, 0.5], ["B", "8q", 0.2347, 0.3512, 0.5]], "relaxed_in": "r²SCAN", "starting_structure": "a calculated one from the Materials Project"}, "ground_state": {"method": "r²SCAN", "program": "our DFT code", "energy_above_hull_meV_per_atom": 14}, "notes_on_the_results": {"notes": ["By their coarse meshes of k-points, the list's energies can be several meV off.", "The magnetic order is undecided, since the lowest states are too close to rank with confidence. One of them has opposed spins and no net moment, and the values are for another. DFT often gives a metal weak moments, outside its 4f shells, that the real one lacks, so this one's may not be real.", "This is the lowest state found from eight collinear starts. The list's distances and energies, per magnetic atom, are from rougher runs with fewer k-points, on the structure relaxed from parallel spins. With the full k-points, and relaxed only where that promised a gain, the best other state lies 3.0 meV per magnetic atom higher. The atoms that count as magnetic here are 1/3 of the Ni."]}}